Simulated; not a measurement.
{"formula": "NaLiUBr6", "space_group": "P-31c", "property": "effective masses", "method": {"name": "r²SCAN+U without spin–orbit coupling or phonons, as the bare bands' conductivity masses, averaged over each edge's carriers at 300 K", "program": "The DFT code and BoltzTraP2 26.3.1"}, "notes": ["A carrier's mass is the harmonic mean over directions.", "The distance to the next band is the least at one k-point, among the states within 0.1 eV of the edge.", "A density-of-states mass is that of one band with both spins which would hold as many carriers.", "Spin–orbit coupling splits a degenerate valence top, and can make the holes' density-of-states mass lighter.", "The moments are held in their order, which a real crystal may have lost at 300 K. Another order, even of nearly the same energy, can halve or double a heavy mass.", "Values are capped at 50 mₑ. A heavier mass is only rough, and the interpolation's noise can make it far too light.", "These masses can depend strongly on the U, and with the same U two codes differed by a quarter in one of our tests. Real carriers in such a crystal may hop as small polarons, which are left out.", "In reality an actinide's 5f bands are much changed by spin–orbit coupling and by correlation, which are left out, so the figures for any edge that is made of them are only a rough guide.", "Coordinates of k are in the reciprocal axes of the conventional cell.", "The remaining notes are on the crystal's structure and ground state.", "The ground state's moments on uranium are the spins alone, without the orbital moments that spin–orbit coupling brings. The real moments on uranium, and their order, may be quite different, or they may vanish.", "In our tests on UO₂, CeO₂ and CeF₃, the gap in r²SCAN+U was about 1 to 3 eV too narrow (against the measured gaps in Chen and Kaltsoyannis, J. Phys. Chem. C 126, 11426, 2022; Lukens et al., Chemical Science, 2023; and Itoh et al., Journal of Luminescence, 2009).", "With spin–orbit coupling a gap in r²SCAN+U is usually too narrow, so it needn't be nearer the real one than the gap without.", "r²SCAN+U can choose the wrong magnetic order, or give one to a crystal that really has none."], "caution": "Some of these results are doubtful; see the notes after them.", "values": {"electron_mass_mₑ": 31, "electron_masses_by_direction_mₑ": {"in the ab plane": 22, "along c": "over 50"}, "electron_density_of_states_mass_mₑ": 17, "effective_density_of_conduction_states_at_300_K_per_cm3": 1.8e+21, "conduction_bottom_at": "M", "distance_to_the_next_conduction_band_of_its_spin_eV": 0.0, "distance_to_the_conduction_bottom_of_the_other_spin_eV": 1.0, "hole_mass_mₑ": 11, "hole_masses_by_direction_mₑ": {"in the ab plane": 8.9, "along c": 21}, "hole_density_of_states_mass_mₑ": 11, "effective_density_of_valence_states_at_300_K_per_cm3": 9.4e+20, "valence_top_at": "near k = (0.33, 0.33, 0.25)", "distance_to_the_next_valence_band_of_its_spin_eV": 0.0, "distance_to_the_valence_top_of_the_other_spin_eV": 0.75}, "structure": {"cell": {"a": 7.012, "c": 13.246}, "sites": [["Na", "2b", 0, 0, 0], ["Li", "2c", "1/3", "2/3", 0.25], ["U", "2d", "2/3", "1/3", 0.25], ["Br", "12i", 0.0028, 0.3529, 0.1294]], "relaxed_in": "r²SCAN+U (U = 1 eV on uranium)", "starting_structure": "a calculated one from the Alexandria database"}, "ground_state": {"method": "r²SCAN+U", "program": "dft", "energy_above_hull_meV_per_atom": 4, "magnetic_order": "ferromagnetic", "kind_of_order_is_decided_in_this_method": false}, "notes_on_the_results": {"notes": ["Electrons, whose edge lies at M: 22.5 mₑ in the ab plane and 120 along c, with a harmonic mean of 30.9. Their density-of-states mass, that of one band with both spins which would hold as many carriers as all their valleys do, is 17.0 mₑ. At the edge's own wavevector, the next band of its spin lies 0.02 eV higher. Among the states within 0.1 eV of the edge, that vertical distance falls to zero. The other spin's edge lies about 1.00 eV higher.", "Two bands of one spin meet at the valence top, to within 5 meV.", "The gap of these bands, 1.78 eV, is well under HSE06's, 3.12, so their edges may be other states than the real ones, or have other shapes.", "The remaining notes are on the crystal's structure and ground state.", "The magnetic order is undecided, since the lowest states are too close to rank with confidence. The spins lie 7.0 Å or more apart and hardly couple, so they would be paramagnetic at all but the lowest temperatures."], "on_the_method": {"known_error": "We have no test on magnets or on bands as narrow as its electrons' and holes', whose masses depend strongly on the functional and the U, and whose real carriers often hop as small polarons."}}, "run_times": {"this_property": ["r²SCAN+U single point with band energies, 6 runs (18 atoms, 75 k-points, spin-polarised): from 29 s (bands at 1 k-point) to 2.2 min (bands at 320 k-points) on 16 vCPUs, summing to 6.2 min.", "BoltzTraP2, band interpolation and Boltzmann transport (18 atoms, 8 bands, 92 irreducible k-points): 3 s on 4 vCPUs (AMD EPYC).", "Together these used 99 vCPU-minutes."]}}